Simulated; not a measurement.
{"property": "adsorption energy", "adsorbate": "EtOH", "adsorbate_name": "ethanol", "adsorbate_formula": "C2H6O", "surface": "Ru(0001), with a quarter layer of O in hcp hollows (2×2)", "series": ["Adsorption of water and the alcohols, ROH, on Ru(0001), with a quarter layer of O in hcp hollows (2×2), changing the group R", "Adsorption of ethyl compounds, EtX, on Ru(0001), with a quarter layer of O in hcp hollows (2×2), changing the head group X", "Adsorption of EtOH on metals with adsorbed O, changing the metal, with its usual cover of O", "Adsorption of EtOH on the metals, nitrides and oxides that meet in selective deposition, changing the surface", "Adsorption of EtOH on Ru(0001), changing how the surface is ended"], "definition": "The energy of the slab with one adsorbate, less those of the relaxed clean slab and the free adsorbate, so that a negative one means binding. It has no zero-point, thermal or spin–orbit term.", "method": "Plane-wave PAW DFT, with a dipole correction and Gaussian smearing of 0.2 eV, extrapolated to none. r²SCAN+rVV10 relaxed the slabs at a cutoff of 570 eV with a shifted 2×2 mesh, and their energies are single points with a shifted 3×3 mesh. rev-vdW-DF2 and vdW-DF2 each relaxed the lowest structure and its references again, with no search of its own (so a looser form may be lower in it) and with the slab scaled to its own lattice, at 510 eV (570 for vdW-DF2). The free adsorbate is in a box, at Γ with 0.01 eV of smearing, relaxed from a conformer that the learned potential OrbMol chose. The DFT code's cutoffs are the middle of a smooth edge, and its single points have its search for lower electronic states. The slab's runs have no spin.", "slab": "The slab was cut from the bulk crystal, with 4 atomic layers. The lowest 2 are held at the bulk's places. Its cell has 64 Ru and 4 O, and one adsorbate on one side, which is 0.99 per nm².", "search": "The learned potential PET-MAD with D3 and another learned potential proposed poses from 240 starts and 48 further moves. DFT took a few steps in 10 trials, and went on to relax 5. The search was for the whole molecule, and didn't look for its reactions, whose products may lie much lower. Starts were put in contact, so a barrier may lie between the gas and a structure here.", "known_errors": "This sort of face wasn't checked against measurements. On others r²SCAN+rVV10 mostly bound small adsorbates too strongly, with mean errors of 23% for atoms, radicals and CO on bare metals, 31% for other molecules there and 41% on bare conducting compounds. Against the RPA on its own structures, on Cu, Ru, Mo and TiN, r²SCAN+rVV10 bound molecules more strongly by 0.42 eV on average (44%, in 38 cases), and atoms and radicals by 0.45 eV (12%, in 17). rev-vdW-DF2 did so by 21% and 13%. In 70 random cases, two searches that were at least as thorough as this one differed by over 0.05 eV in five (by up to 1.2 eV, or about 50%), and in a sixth only one of them found a minimum with the molecule whole. So a lower structure is missed in a few per cent or more. In 25 cases, 1.3 to 2 times the area moved the energy by 0.02 eV on average (1%), and 0.19 at most. On ten metallic faces two more held layers moved CO's and O's energies by 0.06 eV on average (2%), and by 0.13 at most.", "adsorption_energy_eV": {"r²SCAN+rVV10": -1.23, "rev-vdW-DF2": -1.04, "vdW-DF2": -0.86}, "agreement": "The 3 functionals agree on the sign. They span 0.37 eV, or 30% of r²SCAN+rVV10's value.", "log10_of_the_desorption_rate_per_s": {"about": "Only an estimate, which takes the binding energy for the barrier. Its prefactor of 1e16 per second is assumed, and could be off by two or three powers of ten. Each 0.1 eV of error in the energy is about another, and r²SCAN+rVV10 mostly binds too strongly, so the true rate is probably higher, and may lie outside the range. A reaction may come first.", "150 °C": {"r²SCAN+rVV10": 1, "range_over_the_functionals": [1, 6]}, "300 °C": {"r²SCAN+rVV10": 5, "range_over_the_functionals": [5, 8]}}, "in_r²SCAN+rVV10": {"geometry": {"about": "A bond here is a distance within 0.4 Å of the sum of two covalent radii, or 0.3 Å with H.", "binding": "Its O is bonded to 1 Ru of the surface. It donates 1 hydrogen bond.", "bonds_to_the_surface": {"adsorbate O (which had bonds to 1 C and 1 H) to surface Ru": {"ang": [2.21], "bond_index_ICOBI": [0.23]}}, "hydrogen_bonds_ang": [{"adsorbate O–H···O": 2.2}], "height_of_its_lowest_O_over_the_outermost_O_ang": 0.99, "its_most_changed_bonds_free_and_adsorbed_ang": {"C–O": [[1.426, 1.453]], "O–H": [[0.96, 0.97]]}, "angles_free_and_adsorbed_deg": {"at its bonded O": [[108.3], [109.7]]}, "largest_move_in_the_slab_but_for_H_ang": {"O": 0.05}, "shortest_distance_to_its_periodic_images_ang": 8.08}, "parts_of_the_energy_eV": {"straining_the_slab": 0.05, "straining_the_adsorbate": 0.04, "joining_the_two_in_those_shapes": -1.32}, "rVV10's_term_within_the_whole_eV": -0.34, "bader_charges_e": {"net_on_the_adsorbate's_atoms": 0.07, "at_its_closest_bonds_before_and_after": {"adsorbate O (which had bonds to 1 C and 1 H)": [-1.11, -1.14], "surface Ru": [-0.01, 0.15]}}, "dipole_of_the_free_adsorbate_debye": 1.54, "work_function_clean_and_covered_eV": [5.29, 4.34], "d_band_centre_of_the_clean_site_from_the_fermi_level_eV": {"Ru": -1.64}, "other_relaxed_structures": [{"binding": "1 of its H is bonded to 1 Ru of the surface. It donates 1 hydrogen bond.", "closest_bonds": ["adsorbate H (which had bonds to 1 C) to surface Ru, 1.89 Å"], "energy_from_the_same_zero_eV": -0.82}], "structure": {"about": "In Å, from the slab's nearest atom, with z along the outward normal.", "cell_ang": [[10.788, 0.0, 0.0], [-5.394, 9.343, 0.0], [0.0, 0.0, 28.0]], "adsorbate": ["C 1.58 2.89 2.55", "C 2.82 2.19 2.05", "O 2.52 1.27 0.97", "H 0.86 2.16 2.95", "H 1.10 3.46 1.76", "H 1.84 3.57 3.36", "H 3.54 2.90 1.63", "H 3.32 1.62 2.83", "H 1.68 0.81 1.16"], "nearest_atoms_of_the_slab": ["O 0.00 0.00 0.00", "Ru 2.64 1.54 -1.22", "O 2.66 4.66 -0.03", "Ru 1.38 -0.86 -1.18", "Ru 1.22 3.85 -1.17", "Ru 4.09 3.84 -1.17", "Ru -0.06 1.63 -1.18", "O 5.35 -0.02 -0.04", "Ru 3.93 -0.85 -1.17", "Ru 5.36 1.63 -1.17", "Ru -1.31 3.83 -1.16"]}}, "as_the_other_functionals_relaxed_it": {"rev-vdW-DF2": {"lattice_longer_by_percent": 0.5, "bond_from_its_O_to_Ru_ang": 2.22}, "vdW-DF2": {"lattice_longer_by_percent": 3.6, "binding": "Its O is bonded to 1 Ru of the surface.", "bond_from_its_O_to_Ru_ang": 2.32}}, "orbital_levels_from_the_vacuum_eV": {"about": "An empty level within 1.2 eV of the vacuum is left out.", "r²SCAN+rVV10": {"free_adsorbate": {"highest_filled": -6.51}}}, "runs_below": "They are those on the slab with its adsorbate, and any that ran out of memory. The references' had like inputs, and are left out with their warnings. The first steps were stopped after six on purpose, which the DFT code can call a failure.", "run_times": ["relaxations with a learned potential, and not DFT (77 atoms): 34 s on one shared H100.", "search for poses with the learned potential PET-MAD-S 1.6.0 and D3 (77 atoms): 875 s on 16 vCPUs (AMD EPYC).", "r²SCAN+rVV10 first steps from several poses in the DFT code, 3 runs (77 atoms): 395 to 727 s each on 8 vCPUs (AMD EPYC).", "r²SCAN+rVV10 relaxation, 4 runs (77 atoms): 93 to 290 s each on 8 vCPUs (AMD EPYC).", "r²SCAN+rVV10 single point, 4 runs (77 atoms): 271 to 533 s each on 8 vCPUs (AMD EPYC, Intel Xeon).", "rev-vdW-DF2 relaxation (77 atoms): 109 s on 8 vCPUs (AMD EPYC).", "rev-vdW-DF2 single point (77 atoms): 110 s on 8 vCPUs (AMD EPYC).", "vdW-DF2 relaxation (77 atoms): 482 s on 8 vCPUs (AMD EPYC).", "vdW-DF2 single point (77 atoms): 87 s on 8 vCPUs (AMD EPYC)."]}